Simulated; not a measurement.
{"material": "AlN with In on 33.3% of the cation sites, as a (0001) film at -3% biaxial strain", "series": ["AlN with 16 X on cation sites, in a cell of 48 formula units, as a film at -3% strain: the element X changes", "AlN with n In on cation sites, in a cell of 48 formula units, as a film at -3% strain: the number n changes", "AlN with 16 In on cation sites, in a cell of 48 formula units, as a film: the strain changes"], "method": "Plane-wave PAW DFT in our DFT code, with static nuclei, in a neutral periodic cell of 48 formula units, Al32In16N48. Structures were searched with the learned potential PET-MAD, which also proposed the steps, and relaxed on r²SCAN+rVV10's forces at the k-point (¼, ¼, ¼). Values in r²SCAN, PBEsol and LDA are each relaxed again in that functional, on its own lattice, and HSE06's are single points on the r²SCAN+rVV10 structures. Energies, gaps and charges are taken on four k-points that include Γ, after a search for lower electronic states, which also tries spin in the main method, and in the others if the gap is narrow. A gap is between the last filled and the first empty level there, a defect's included. The smooth cutoff is centred at 570 eV, or 510 eV in HSE06. The film is a bulk cell with no surfaces, whose plane is held at this strain from the same composition's stress-free wurtzite phase (positive is tensile). Its height is free. The cations are in one fixed quasi-random arrangement. Coordinations are Hoppe's effective ones, with their weighted bond lengths. The dopants' and vacancies' sites aren't searched again in the reversed state, so it can differ in energy. Uniform reversal is a climbing elastic band on which the columns of atoms along c are held in step. The atoms are otherwise free. A barrier is its top over the starting state. That top wasn't tested for a second unstable direction, so a lower way may lie beside it. The polarisation is half the charge that a reversal moves along c, by Berry phases. Those phases, and the images' and the reversed state's energies, are at (¼, ¼, ¼). The steepest slope is the field along c at which the band's own path would run downhill throughout. Nothing is relaxed in a field, so it only estimates the intrinsic coercive field. Real films switch by nuclei and moving walls, at lower fields. The free path holds no atoms, and its barrier depends on the cell's size. It was searched with PET-MAD, on which its way between the saddles rests. The other methods have only the saddle that is highest in the main one.", "known_errors": ["The checks against measurements give mean differences, for r²SCAN+rVV10 unless another method is named. Our marks were set beforehand. A value's is in brackets, and changes between compositions or stresses have to be within 50% of their size, with 80% going the right way.", "The polarisation, against the remanent one of AlScN, AlBN, AlYN, AlGdN, GaScN and ZnMgO films: 7% off on 15 values (mark 10%); the changes are 37% off; 6 of 6 go the right way. This met our marks.", "The steepest slope of a uniform reversal's energy against its polarisation, in stress-free cells, against alloy films' coercive fields: 4.0 times as large on 9 values (mark 50%). This missed our marks. In clamped AlScN it's 6 times. Films switch by nuclei and moving walls.", "That slope's relative changes, against those of coercive fields: the changes are 39% off; 12 of 14 go the right way. This met our marks.", "Barriers have no measured values. Other dopants weren't checked, nor the effects of vacancies.", "VASP's r²SCAN+rVV10 differs by 1% on 6 barriers (of 228 meV per formula unit on average).", "In undoped crystals, on 24 barriers (of 409 meV per formula unit on average), the differences from the RPA are 3% for r²SCAN+rVV10, 4% for r²SCAN, 8% for PBEsol, 4% for LDA and 2% for HSE06.", "The free path is searched twice, the second time harder, and the lower sound one is kept. ", "Our DFT code warns that the Berry phases' mesh is coarse, but 2×2×4 k-points changed 7 polarisations by 0.2% at most.", "Another quasi-random arrangement of the dopants changed 12 uniform barriers by 4% on average, and 19 meV per formula unit at most."], "starting_state": {"r²SCAN+rVV10": {"a_A": 3.144, "c_A": 5.321, "c_over_a": 1.692, "mean_u": 0.3706, "least_and_most_buckling_of_a_column_A": [0.52, 0.81], "volume_per_cation_site_A3": 22.78, "by_element": {"Al": {"coordination": 4.0, "bond_A": 1.881, "bader_charge_e": 2.5}, "In": {"coordination": 4.0, "bond_A": 2.101, "bader_charge_e": 1.55}, "N": {"coordination": 3.7, "bond_A": 1.923, "bader_charge_e": -2.18}}, "mean_stress_in_the_plane_GPa": -13.0}, "gap_eV": {"r²SCAN+rVV10": 2.44, "HSE06": 3.24}}, "uniform_reversal": {"by the layered hexagonal structure": {"motion": "Each buckled layer flattens, and buckles the other way.", "barrier_meV_per_formula_unit": {"r²SCAN+rVV10": 691.9, "r²SCAN": 671.5, "PBEsol": 658.4, "LDA": 688.4, "HSE06": 675.8}, "polarisation_uC_per_cm2": {"r²SCAN+rVV10": 140.0, "r²SCAN": 139.3, "PBEsol": 139.8, "LDA": 142.5}, "reversed_state's_energy_meV_per_formula_unit": {"r²SCAN+rVV10": -0.2, "r²SCAN": -0.2, "PBEsol": -0.2, "LDA": -0.2}, "no_field": "In r²SCAN+rVV10, r²SCAN, PBEsol and LDA the band takes another way, or is too irregular for one.", "r²SCAN+rVV10": {"anions'_mean_travel_against_the_cations_A": 1.377, "effective_charge_of_an_anion_over_that_travel_e": -2.89, "images": {"charge_switched_uC_per_cm2": [0.0, 0.6, 5.8, 19.8, 41.1, 67.4, 97.3, 127.7, 163.0, 198.5, 231.0, 257.0, 274.4, 279.8, 279.9], "energy_meV_per_formula_unit": [0.0, 17.7, 87.4, 222.7, 404.6, 569.9, 668.8, 691.9, 683.7, 623.1, 453.9, 240.2, 76.5, 12.5, -0.2], "largest_force_left_eV_per_A": 0.05}}, "top": {"r²SCAN+rVV10": {"a_A": 3.144, "c_A": 5.729, "c_over_a": 1.822, "mean_u": 0.4862, "least_and_most_buckling_of_a_column_A": [0.06, 0.09], "volume_per_cation_site_A3": 24.53, "by_element": {"Al": {"coordination": 3.4, "bond_A": 1.814, "bader_charge_e": 2.49}, "In": {"coordination": 3.3, "bond_A": 2.051, "bader_charge_e": 1.55}, "N": {"coordination": 3.1, "bond_A": 1.859, "bader_charge_e": -2.18}}, "mean_stress_in_the_plane_GPa": -19.9}, "gap_eV": {"r²SCAN+rVV10": 1.61, "HSE06": 2.3}}}}, "lowest_free_path_found": {"search": "PET-MAD relaxed 10 paths, towards 1 reversed state. The one that was kept, by its r²SCAN+rVV10 top, began as the route by the layered hexagonal structure, taken by single columns. It has 21 high summits in PET-MAD, of which r²SCAN+rVV10 refined 2.", "barrier_meV_per_formula_unit": {"r²SCAN+rVV10": 101.0, "r²SCAN": 92.8, "PBEsol": 99.3, "LDA": 105.4, "HSE06": 91.0}, "r²SCAN+rVV10": {"barrier_eV_per_cell": 4.85, "barrier_over_the_lowest_uniform_one": 0.15, "columns_at_the_top": {"under a fifth of the way": 14, "on their way": 1, "over four fifths of the way": 9}}, "top": {"r²SCAN+rVV10": {"a_A": 3.144, "c_A": 5.506, "c_over_a": 1.751, "mean_u": 0.4696, "least_and_most_buckling_of_a_column_A": [-0.85, 0.88], "volume_per_cation_site_A3": 23.57, "by_element": {"Al": {"coordination": 3.9, "bond_A": 1.872, "bader_charge_e": 2.5}, "In": {"coordination": 3.9, "bond_A": 2.102, "bader_charge_e": 1.56}, "N": {"coordination": 3.6, "bond_A": 1.916, "bader_charge_e": -2.19}}, "mean_stress_in_the_plane_GPa": -12.3}, "gap_eV": {"r²SCAN+rVV10": 2.03, "HSE06": 2.81}}}, "changes": {"from": "AlN with In on 33.3% of the cation sites, as a (0001) film at 0% biaxial strain", "the barrier to uniform reversal by the layered hexagonal structure, in meV per formula unit": {"r²SCAN+rVV10": 169.0, "r²SCAN": 151.8, "PBEsol": 164.3, "LDA": 175.2, "HSE06": 158.3, "methods_agree_on_the_sign": "yes"}, "the barrier on the lowest free path found, in meV per formula unit": {"r²SCAN+rVV10": 5.2, "r²SCAN": 3.6, "PBEsol": 5.6, "LDA": 6.2, "HSE06": 3.3, "methods_agree_on_the_sign": "yes"}, "the polarisation that reverses by the layered hexagonal structure, in μC/cm²": {"r²SCAN+rVV10": 14.3, "r²SCAN": 14.0, "PBEsol": 14.3, "LDA": 14.7, "methods_agree_on_the_sign": "yes"}}, "r²SCAN+rVV10_structure_at_the_top_by_the_layered_hexagonal_structure": {"cell_A": [[9.433, 0.0, 0.0], [0.0, 10.893, 0.0], [0.0, 0.0, 11.457]], "fractional_positions": {"Al": "0.9989 0.0188 0.0651; 0.1415 0.2419 0.9310; 0.0058 0.1788 0.2832; 0.0037 0.0007 0.4280; 0.1661 0.2561 0.5045; 0.9923 0.1546 0.6815; 0.1563 0.4124 0.7359; 0.9996 0.6685 0.2417; 0.1715 0.9211 0.2450; 0.0082 0.4946 0.4908; 0.9942 0.6736 0.6563; 0.1601 0.9142 0.7209; 0.3292 0.1738 0.2291; 0.4860 0.4077 0.2060; 0.5112 0.2444 0.5237; 0.3270 0.4964 0.9308; 0.5125 0.7410 0.9018; 0.4932 0.9321 0.2348; 0.5138 0.7502 0.5153; 0.5216 0.9174 0.7206; 0.8305 0.2457 0.9890; 0.6519 0.1710 0.2883; 0.6749 0.9941 0.4677; 0.8319 0.2436 0.4688; 0.6894 0.1550 0.7065; 0.8456 0.4084 0.6614; 0.6587 0.4931 0.9525; 0.8305 0.9228 0.2547; 0.6758 0.5029 0.5031; 0.8406 0.7546 0.4427; 0.6933 0.6741 0.6832; 0.8493 0.9136 0.7497", "In": "0.1459 0.4104 0.1484; 0.9661 0.5101 0.8928; 0.1442 0.7606 0.9646; 0.1828 0.7408 0.4459; 0.3334 0.9908 0.9642; 0.5079 0.2452 0.9341; 0.3397 0.9980 0.4909; 0.3259 0.1598 0.7186; 0.5151 0.4246 0.7176; 0.3399 0.6725 0.1522; 0.3500 0.4859 0.4412; 0.3193 0.6733 0.7260; 0.6565 0.9861 0.0260; 0.8221 0.4248 0.2651; 0.8215 0.7338 0.0315; 0.6297 0.6787 0.2801", "N": "0.0002 0.0140 0.2411; 0.1638 0.2476 0.2319; 0.0092 0.1631 0.4625; 0.1577 0.4108 0.4517; 0.0073 0.0043 0.7375; 0.1395 0.2563 0.6890; 0.9924 0.1658 0.9883; 0.1553 0.4082 0.9204; 0.9768 0.5217 0.1821; 0.1623 0.7490 0.2365; 0.9897 0.6573 0.4822; 0.1672 0.9241 0.4130; 0.0033 0.5029 0.6891; 0.1527 0.7643 0.6628; 0.9660 0.6942 0.9003; 0.1556 0.9279 0.0368; 0.3336 0.0116 0.2299; 0.4932 0.2507 0.2398; 0.3354 0.1827 0.5122; 0.5248 0.4054 0.5013; 0.3349 0.9706 0.7148; 0.5272 0.2337 0.7036; 0.3103 0.1720 0.9220; 0.4984 0.4278 0.9073; 0.3475 0.4839 0.1223; 0.5085 0.7854 0.1765; 0.3817 0.6717 0.4359; 0.5277 0.9121 0.5296; 0.3165 0.4908 0.7364; 0.5255 0.7437 0.7244; 0.3349 0.6696 0.9315; 0.5152 0.9074 0.9100; 0.6582 0.0044 0.2595; 0.8288 0.2396 0.2835; 0.6603 0.1596 0.4621; 0.8410 0.4149 0.4797; 0.6916 0.9967 0.7218; 0.8363 0.2435 0.6598; 0.6703 0.1700 0.0170; 0.8060 0.3954 0.9340; 0.6237 0.4962 0.2643; 0.8390 0.7510 0.2705; 0.6781 0.6720 0.4856; 0.8398 0.9211 0.4321; 0.7002 0.5114 0.6753; 0.8443 0.7648 0.6910; 0.6505 0.6517 0.9646; 0.8489 0.9158 0.0576"}}, "run_times": ["one route's r²SCAN+rVV10 relaxations and elastic bands in our DFT code, with starts and steps from PET-MAD (96 atoms): 3,093 s on 8 vCPUs (Intel Xeon).", "a search for paths with PET-MAD, and its r²SCAN+rVV10 saddles in our DFT code, 2 runs (96 atoms): 2,017 to 4,306 s each on 16 vCPUs (Intel Xeon).", "r²SCAN+rVV10 single points in our DFT code, with a search for lower electronic states and Bader charges (96 atoms): 432 s on 8 vCPUs (Intel Xeon).", "the phases, bands and saddle relaxed again in r²SCAN, in our DFT code, with steps from PET-MAD (96 atoms): 553 s on 8 vCPUs (AMD EPYC).", "r²SCAN single points in our DFT code, with a search for lower electronic states (96 atoms): 145 s on 8 vCPUs (Intel Xeon).", "the phases, bands and saddle relaxed again in PBEsol, in our DFT code, with steps from PET-MAD (96 atoms): 708 s on 8 vCPUs (Intel Xeon).", "PBEsol single points in our DFT code, with a search for lower electronic states (96 atoms): 64 s on 8 vCPUs (Intel Xeon).", "the phases, bands and saddle relaxed again in LDA, in our DFT code, with steps from PET-MAD (96 atoms): 523 s on 8 vCPUs (AMD EPYC).", "LDA single points in our DFT code, with a search for lower electronic states (96 atoms): 76 s on 8 vCPUs (Intel Xeon).", "HSE06 single points in our DFT code, with a search for lower electronic states (96 atoms): 2,968 s on 16 vCPUs (Intel Xeon).", "r²SCAN+rVV10 single points in our DFT code, with a search for lower electronic states and Berry phases (96 atoms): 186 s on 8 vCPUs (AMD EPYC).", "r²SCAN single points in our DFT code, with a search for lower electronic states and Berry phases (96 atoms): 163 s on 8 vCPUs (AMD EPYC).", "PBEsol single points in our DFT code, with a search for lower electronic states and Berry phases (96 atoms): 158 s on 8 vCPUs (Intel Xeon).", "LDA single points in our DFT code, with a search for lower electronic states and Berry phases (96 atoms): 298 s on 8 vCPUs (Intel Xeon)."]}